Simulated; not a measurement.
{"formula": "Sc2ZrFe4Si4", "space_group": "Immm", "property": "altermagnetism and spin splitting", "method": {"name": "r²SCAN", "program": "dft", "known_error": "Its classing of a given order agreed with a second analysis for all 137 antiferromagnets in our tests, so it is as sure as the calculated order and structure."}, "notes": ["The remaining notes are on the crystal's structure and ground state.", "r²SCAN puts the magnetic metals Cr, Fe and Co too low in energy beside many of their compounds, so one that has been made can seem unstable, most of all where that element is among its competing phases.", "r²SCAN can give a metal moments that are too large, or that the real one lacks, and can choose the wrong order."], "caution": "The crystal's structure or ground state is in some doubt; see the notes after the results.", "structure": {"cell": {"a": 3.906, "b": 6.525, "c": 12.753}, "sites": [["Sc", "4i", 0, 0, 0.3756], ["Zr", "2b", 0, 0.5, 0.5], ["Fe", "8l", 0, 0.1826, 0.1752], ["Si", "4g", 0, 0.3093, 0], ["Si", "4j", 0.5, 0, 0.2245]], "relaxed_in": "r²SCAN", "starting_structure": "a calculated one from the Open Quantum Materials Database"}, "values": {"is_altermagnet": false, "largest_spin_moment_within_a_sphere_μB": 2.34, "best_other_order_less_best_altermagnet_meV_per_magnetic_atom": -95}, "ground_state": {"method": "r²SCAN", "program": "dft", "energy_above_hull_meV_per_atom": 37, "magnetic_order": "antiferromagnetic"}, "notes_on_the_results": {"notes": ["In the calculated order, spins are parallel out to 2.38 Å, and opposed in half of the Fe–Fe pairs at 2.87 Å and in all at 3.91 Å. The real crystal's pattern can be another.", "It isn't an altermagnet, since a translation takes one spin's atoms to the other's, which makes the two spins' bands the same at every k-point. Of the orders that were searched, the best altermagnet lies 95 meV per Fe higher. That compares the best order of each sort on the structure and k-points of the search's rougher runs, and so leaves out what each gains by relaxing.", "The remaining notes are on the crystal's structure and ground state.", "In its magnetic order, a distortion shifts atoms by up to 0.02 Å, which is averaged out in the structure that is given."]}}